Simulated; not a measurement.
{"formula": "BaPdF6", "space_group": "R-3m", "property": "electronic permittivity and Born charges", "method": {"name": "HSE06 perturbation theory, with the ions held, on the structure from r²SCAN", "program": "dft", "known_error": "In our tests of HSE06 on 19 crystals without moments, the electronic permittivity was typically 2% from the measured one, and at worst 35% too low."}, "notes": ["The indices and the reflectance, at normal incidence, hold well below the gap and above the vibrations, and the polarisability is by Clausius and Mossotti's relation. A single permittivity is a mean over directions, and the single index and the reflectance follow from the mean electronic permittivity. The principal indices are listed lowest first, and the birefringence is their spread.", "Tensors have x along a and y in the plane of a and b, and a Born tensor is that of the atom at its site's listed position, with a row for each direction of the field.", "The remaining notes are on the crystal's structure and ground state.", "In our tests on compounds of Rh, Ir, Pd, Pt or Au with oxygen or a halogen, the gap in r²SCAN was typically 30 to 50% narrower than HSE06's, which may itself be too wide."], "caution": "Some of these results are doubtful; see the notes after them.", "values": {"electronic_permittivity": 2.72, "refractive_index": 1.65, "principal_refractive_indices": [1.623, 1.623, 1.701], "birefringence": 0.078, "reflectance_below_the_gap": 0.06, "electronic_polarisability_Å3_per_formula_unit": 10.1, "electronic_permittivity_tensor": [[2.63, 0, 0], [0, 2.63, 0], [0, 0, 2.89]], "born_charges_e": [{"site": "Ba", "mean": 2.91, "tensor": [[2.84, 0, 0], [0, 2.84, 0], [0, 0, 3.05]]}, {"site": "Pd", "mean": 3.1, "tensor": [[2.88, 0, 0], [0, 2.88, 0], [0, 0, 3.55]]}, {"site": "F", "mean": -1.0, "tensor": [[-1.22, 0.46, -0.49], [0.46, -0.69, 0.28], [-0.53, 0.3, -1.1]]}]}, "structure": {"cell": {"a": 7.476, "c": 7.179}, "sites": [["Ba", "3a", 0, 0, 0], ["Pd", "3b", 0, 0, 0.5], ["F", "18h", 0.1167, 0.8833, 0.664]], "relaxed_in": "r²SCAN", "starting_structure": "a calculated one from the Open Quantum Materials Database"}, "ground_state": {"method": "r²SCAN", "program": "dft", "energy_above_hull_meV_per_atom": 0, "magnetic_order": "none"}, "notes_on_the_results": {"notes": ["The structure's stability wasn't tested in HSE06. In r²SCAN a vibration at Γ is imaginary, at 50i cm⁻¹."]}, "run_times": {"this_property": ["HSE06 single point (8 atoms, 54 k-points): 9 s on 16 vCPUs (AMD EPYC).", "HSE06 DFPT permittivity and Born charges with their ground state (8 atoms, 54 k-points, further k-points of its own for the field's response): 23 s on 16 vCPUs (AMD EPYC).", "Together these used 8.5 vCPU-minutes."]}}